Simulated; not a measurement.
{"formula": "AuPS2", "space_group": "Cm", "property": "relaxed structure and formation energy", "method": {"name": "r²SCAN+rVV10", "program": "dft", "known_error": "On layered crystals in our tests, it missed measured formation enthalpies by 0.08 eV per atom and volumes by 1.9% on average. Its competing phases and elements may have used any of our builds. Put on one zero, their energies agreed within 0.13 meV per atom in nine of ten, but about one magnetic run in fifty ended in another state."}, "notes": ["A learned potential took the relaxation's first steps, and DFT finished it. No distortion of lower symmetry was looked for, except any that an order of spins or orbitals brings, so the crystal may be unstable against one.", "The values with spin–orbit coupling rest on a further run, with no atom moved. All the others leave it out.", "The hull is built from a list of measured and predicted phases of these elements, in the same method. Most of those were relaxed by a learned potential and then loosely by DFT, which in a few left the potential's cell as it was.", "In our tests the cohesive energies of 22 transition metals missed by 0.4 eV per atom on average, and a compound carries its elements' errors in proportion.", "A label such as S1 counts that element's sites, in the structure's order.", "The formation energy is relative to fcc Au, black P (measured enthalpies usually start from red P or else from white P, which lies higher) and orthorhombic S₈.", "Our list of phases has no other structure of this formula, so none was compared."], "caution": "Some of these results are doubtful; see the notes after them.", "structure": {"cell": {"a": 11.543, "b": 3.591, "c": 4.294, "beta": 103.3}, "sites": [["Au", "2a", 0, 0, 0], ["P", "2a", 0.4394, 0, 0.2854], ["S", "2a", 0.282, 0, 0.3755], ["S", "2a", 0.5781, 0, 0.7058]], "relaxed_in": "r²SCAN+rVV10", "before_relaxation": {"source": "a calculated one from the Alexandria database", "space_group": "Cm", "cell": {"a": 12.277, "b": 3.647, "c": 4.4, "beta": 100.55}, "sites": [["Au", "2a", 0, 0, 0], ["P", "2a", 0.4424, 0, 0.2905], ["S", "2a", 0.2917, 0, 0.3675], ["S", "2a", 0.5688, 0, 0.6938]]}}, "values": {"formation_energy_eV_per_atom": -0.148, "energy_above_hull_meV_per_atom": 18, "cohesive_energy_eV_per_atom": 3.53, "band_gap_eV": 0.62, "gap_is_direct": false, "least_direct_gap_eV": 0.89, "density_g_per_cm3": 5.6, "volume_Å3_per_atom": 21.66, "magnetic_order": "none", "formation_energy_with_spin_orbit_eV_per_atom": -0.153, "band_gap_with_spin_orbit_eV": 0.58, "least_direct_gap_with_spin_orbit_eV": 0.87, "dimensions_of_bonding": 2, "is_polar": true, "nearest_neighbours_Å": {"P–S": 1.94, "Au–P": 2.37}, "neighbours": {"Au": "2 P at 2.37 Å and 3 S (2 at 2.48 and 1 at 3.28 Å) [AuP₂S₂ square, angles 84 to 99°; 2 more S at 3.46 Å]", "P": "2 S at 1.94 and 2.12 Å (113° apart) and 2 Au at 2.37 Å", "S1": "1 P at 1.94 Å and 1 Au at 3.28 Å (P–S–Au 140°)", "S2": "1 P at 2.12 Å and 2 Au at 2.48 Å"}, "shortest_distances_of_other_pairs_Å": {"Au–Au": 3.59}, "lowest_mixture_of_other_formulas": [{"formula": "P4S7", "space_group": "P2_1/c", "share_of_atoms": 0.611, "formation_energy_eV_per_atom": -0.223, "structure_is_from": "the Materials Project"}, {"formula": "Au", "share_of_atoms": 0.222}, {"formula": "AuPS4", "space_group": "P-1", "share_of_atoms": 0.167, "formation_energy_eV_per_atom": -0.18, "structure_is_from": "the Materials Project"}], "energy_above_that_mixture_meV_per_atom": 18}, "notes_on_the_results": {"notes": ["With a gap as narrow as this crystal's, r²SCAN+rVV10 can put the wrong valley lowest, as it does in Ge.", "Through its 3 S, Au shares corners with 2 Au (Au–S–Au 93°). That count leaves out P.", "The strongest bonds, judged by their lengths, form layers, and the shortest contact between those is Au–S at 3.28 Å.", "No moments survive from a start with parallel spins.", "The band gap is indirect, from the zone-boundary point k = (1, 0, 0) to a point near k = (0.96, 0.27, −0.5). The least direct gap lies at a point near k = (0, 0.41, 0). Here k is in the reciprocal axes of the conventional cell.", "At its size, the gap in r²SCAN+rVV10 is typically 20 to 40% too narrow, by our tests, and can be under half the real one."]}, "run_times": {"relaxation_and_ground_state": ["The learned potential PET-MAD, first guess at the structure, which DFT may not use (4 atoms): 17 s on 4 vCPUs (Intel Xeon).", "r²SCAN+rVV10 single point, 3 runs (4 atoms): from 7 s (144 k-points) to 16 s (512 k-points) on 4 vCPUs (AMD EPYC), summing to 31 s.", "r²SCAN+rVV10 relaxation (4 atoms, 200 k-points, 10 steps): 21 s on 4 vCPUs (AMD EPYC).", "r²SCAN+rVV10 relaxation (4 atoms, 450 k-points, 4 steps): 10 s on 16 vCPUs (AMD EPYC).", "r²SCAN+rVV10 single point with band energies (4 atoms, 280 k-points, bands at 406 k-points): 7 s on 16 vCPUs (AMD EPYC).", "r²SCAN+rVV10 single point with band energies, 2 runs (4 atoms, 280 k-points): 9 s (bands at 30 k-points) and 13 s (bands at 44 k-points) on 4 vCPUs (AMD EPYC).", "r²SCAN+rVV10+SOC single point with band energies (4 atoms, 144 k-points, bands at 14 k-points): 12 s on 4 vCPUs (AMD EPYC).", "Together these used 11 vCPU-minutes."]}}